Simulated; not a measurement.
{"material": "amorphous Sn₄₉In₃₁Al₂₀ oxide", "nominal_atomic_percent": {"Al": 7.29, "In": 11.29, "O": 63.57, "Sn": 17.85}, "how_its_cells_were_made": "The learned potential PET-MAD-S 1.6 cooled 6 melts of about 99 atoms (starting temperature 3400 to 4100 K) at 74 to 89 K/ps, with its pressure corrected to DFT's, to 45% of their starting temperature, and then to 300 K in a few ps. VASP, in r²SCAN+rVV10 without spin, then relaxed each glass's atoms and volume at 0 K. Springs kept the hot anions from pairing. So fast a quench leaves more disorder than a real glass has, and the composition may really crystallise or unmix.", "cell": "Number 6 of 6. One cell's values scatter about the glass's.", "atoms_in_the_cell": {"Al": 7, "In": 11, "O": 61, "Sn": 17}, "structure": {"method": "A learned potential's quench, last relaxed in r²SCAN+rVV10 by our DFT code.", "cubic_cell_side_angstrom": 10.654, "positions_angstrom": {"Al": [[1.45, 4.35, 6.04], [6.53, 4.03, 3.59], [7.82, 9.77, 1.91], [3.09, 6.41, 0.05], [4.19, 5.71, 5.03], [0.7, 3.39, 8.9], [6.55, 2.9, 6.5]], "In": [[6.13, 8.51, 4.39], [0.25, 8.48, 0.2], [10.43, 1.43, 1.66], [5.6, 0.84, 3.87], [3.14, 1.57, 7.08], [0.62, 6.24, 4.06], [8.52, 2.69, 9.62], [0.04, 9.28, 3.5], [8.47, 6.77, 2.38], [6.1, 5.31, 0.45], [6.22, 7.11, 7.63]], "O": [[1.63, 7.94, 3.69], [2.39, 2.8, 5.55], [9.66, 3.17, 0.89], [1.82, 10.47, 4.34], [3.71, 1.49, 3.16], [10.2, 5.48, 2.5], [1.02, 10.03, 1.55], [1.14, 2.6, 3.24], [9.79, 4.46, 9.34], [0.44, 7.16, 6.2], [2.25, 5.39, 7.32], [9.35, 8.74, 1.89], [4.39, 7.31, 4.41], [6.81, 3.43, 0.04], [6.87, 5.92, 9.22], [4.89, 3.07, 7.09], [3.77, 9.6, 0.04], [7.33, 3.97, 5.2], [9.38, 7.31, 4.18], [7.5, 10.14, 3.92], [10.65, 4.55, 5.04], [7.87, 3.18, 7.63], [8.29, 8.06, 8.12], [0.36, 3.62, 7.23], [3.19, 7.27, 9.11], [1.5, 9.39, 8.79], [4.46, 1.68, 0.51], [4.85, 5.79, 6.72], [6.75, 8.13, 2.47], [7.09, 9.01, 0.23], [2.5, 5.16, 4.68], [9.79, 9.53, 5.63], [3.01, 8.49, 6.73], [3.28, 4.27, 1.74], [7.12, 7.57, 5.83], [0.1, 7.1, 9.06], [8.63, 0.14, 7.53], [4.84, 4.27, 4.19], [1.83, 1.63, 0.71], [9.6, 2.05, 5.63], [9.06, 6.4, 0.34], [6.0, 10.57, 1.89], [4.66, 6.87, 0.8], [3.82, 9.32, 2.6], [1.16, 0.77, 6.81], [7.12, 1.03, 9.66], [4.09, 4.85, 9.98], [6.94, 5.29, 2.42], [6.45, 2.47, 2.81], [8.79, 5.81, 7.0], [1.45, 4.23, 10.3], [4.23, 0.45, 8.21], [9.63, 9.81, 9.77], [4.78, 9.98, 5.09], [2.63, 2.96, 8.65], [10.0, 0.61, 3.64], [8.39, 0.74, 1.38], [10.51, 1.83, 9.22], [6.67, 1.36, 5.68], [5.71, 8.89, 8.5], [1.47, 6.72, 0.7]], "Sn": [[1.6, 7.39, 7.77], [9.13, 7.67, 6.14], [6.5, 1.64, 0.9], [2.95, 0.21, 1.57], [0.78, 1.45, 4.87], [3.7, 9.31, 8.65], [8.89, 6.26, 9.0], [3.02, 3.36, 3.49], [9.19, 3.95, 6.27], [7.62, 9.81, 9.11], [3.92, 4.55, 8.01], [10.61, 0.08, 8.26], [5.24, 8.75, 1.16], [3.1, 8.94, 4.63], [8.47, 0.41, 5.43], [3.09, 3.08, 0.14], [10.57, 4.98, 0.67]]}}, "density": {"method": "The volume that VASP's r²SCAN+rVV10 gave after the learned potential's quench.", "known_error": "It was 4% from the measured density (root mean square) in 45 oxide glasses and dense films.", "g_per_cm3": 6.1}, "thermal_conductivity": {"method": "Calculated by the harmonic theory of Allen and Feldman, in r²SCAN+rVV10 without spin, by our plane-wave PAW DFT code. That relaxed the cell's atoms again at its volume, to 0.003 eV/Å, and found its force constants by perturbation theory, at 500 eV and Γ. They were interpolated to 4×4×4 wavevectors, with the long-ranged forces of the Born charges. A mode's diffusivity sums its couplings to the others by the heat flux, and we gave that sum's delta function a Gaussian's standard deviation of 1.2 meV, which is four spacings of the lower half of the modes. The modes have Bose–Einstein statistics, and the structure is frozen at every temperature. Anharmonicity, the long free paths of sound waves, any electrons' heat and a film's interfaces are left out.", "known_error": "It usually reads low, and it failed its check on films. For about 55 bulk oxide glasses at room temperature, it gave a median 0.8 of the measured value, and 0.65 to 1.1 for eight in ten. About a quarter of those were measured as diffusivities, which we multiplied by our own heat capacities. For 19 oxide and nitride films the median was 0.8 too, but that range was 0.5 to 1.6, and it predicted the changes between one laboratory's films no better than assuming none. In–Zn and In–Ga–Zn oxides read 0.45 to 0.75, and no oxide of Hf or Zr could be checked. Other temperatures are nearly unchecked, and the cold values can be much lower still, as Si₃N₄'s was at 100 K.", "at_300_k_w_per_m_k": 0.763, "along_x_y_and_z_at_300_k_w_per_m_k": [0.783, 0.737, 0.768], "by_temperature_w_per_m_k": {"100 K": 0.393, "150 K": 0.535, "200 K": 0.637, "250 K": 0.71, "300 K": 0.763, "400 K": 0.828, "500 K": 0.864, "600 K": 0.885}}, "dielectric_response": {"method": "Perturbation theory in r²SCAN+rVV10 by our DFT code, on a shifted 2×2×2 mesh, with the ions' part from the harmonic modes at Γ. One soft mode can dominate that part in a cell.", "known_error": "These weren't themselves checked against measurements. In 356 oxide cells both constants were a median 2% above those of a method in VASP, whose static constant erred by about 25% against measured oxides. That one was 1.6 to 1.8 times too high for five of nine films with much La or Zr, and only 0.4 to 0.6 of the four highest measured constants, those of Nb₂O₅, SrTa₂O₆, LaLuO₃ and a bismuth borate.", "electronic_dielectric_constant": 4.0, "static_dielectric_constant": 13.5, "mean_born_charges_e": {"Al": 2.91, "In": 3.3, "O": -2.06, "Sn": 4.04}}, "run_times": ["r²SCAN+rVV10 relaxation, perturbation theory with a field and Allen–Feldman sums in our DFT code (96 atoms): 555 s on 16 vCPUs (AMD EPYC)."]}